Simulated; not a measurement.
{"formula": "ZnS", "space_group": "P6_3mc", "property": "relaxed structure and ground state", "method": {"name": "r²SCAN", "program": "VASP 6.6.1", "in_general": "The crystal is relaxed with density functional theory in VASP, a plane-wave PAW code, using r²SCAN, a meta-GGA functional, with spin. DFT starts from a learned potential's guess (PET-MAD or PET-OMat) where that lies near the starting structure, and from the starting structure too where the guess goes far. A few collinear magnetic orders are tried wherever a moment survives, and the relaxation keeps the starting symmetry unless such an order lowers it. All this is at 0 K, for perfectly ordered crystals, without zero-point energy, spin–orbit coupling, a Hubbard U or long-range dispersion forces. VASP gives the energies, forces and stresses, and our own optimiser moves the atoms and the cell, with the stress corrected for the finite cutoff."}, "values": {"volume_Å3_per_atom": 19.6, "density_g_per_cm3": 4.13, "formation_energy_eV_per_atom": -0.982, "cohesive_energy_eV_per_atom": 3.18, "band_gap_eV": 2.77, "least_direct_gap_eV": 2.77, "magnetic_order": "none"}, "structure": {"cell": {"a": 3.807, "c": 6.244}, "sites": [["Zn", "2b", "1/3", "2/3", 0], ["S", "2b", "1/3", "2/3", 0.3742]], "relaxed_in": "r²SCAN", "starting_structure": "a measured one from the Crystallography Open Database", "before_relaxation": {"space_group": "P6_3mc", "cell": {"a": 3.823, "c": 6.261}, "sites": [["Zn", "2b", "1/3", "2/3", 0], ["S", "2b", "1/3", "2/3", 0.3748]]}}, "measured": ["Measured at an unlisted temperature: a = 3.823 Å and c = 6.261 Å (Kisi and Elcombe, Acta Crystallographica C, 1989; COD 1100044). The relaxed volume is 1.1% smaller. In the measured cell, the relaxed fractional coordinates put every atom within 0.01 Å of its measured place."], "notes_on_the_results": {"notes": ["Relaxed ZnS: space group P6_3mc, 4 atoms in the primitive cell, 19.60 Å³ per atom, 4.13 g/cm³", "Neighbours: Zn has 4 S (3 at 2.33 and 1 at 2.34 Å) [ZnS₄ tetrahedron]. S has 4 Zn (3 at 2.33 and 1 at 2.34 Å). The shortest Zn–Zn distance is 3.81 Å.", "Formation energy: −0.982 eV per atom, from hcp Zn (space group P6_3/mmc) and orthorhombic S₈ (space group Fddd).", "Magnetism: no moments survive from a start with parallel spins.", "Band gap (r²SCAN): 2.77 eV, direct, at Γ."]}, "run_times": {"this_calculation": ["VASP, r²SCAN single point, 2 runs (4 atoms): 34 s (75 k-points, spin-polarised, light settings) and 44 s (320 k-points) on 4 vCPUs (AMD EPYC).", "The learned potential PET-OMat, finite-difference Hessian to precondition DFT's relaxation (4 atoms): 9 s on 4 vCPUs (AMD EPYC).", "VASP, r²SCAN relaxation (4 atoms, 75 k-points, 3 steps): 75 s on 4 vCPUs (AMD EPYC).", "VASP, r²SCAN single point with band energies (4 atoms, 144 k-points, bands at 91 k-points): 94 s on 4 vCPUs (AMD EPYC).", "Together these used 17 vCPU-minutes."]}}